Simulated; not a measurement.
{"formula": "Pd6CuGa", "space_group": "P4/mmm", "property": "orbital make-up of the electronic states", "method": {"name": "r²SCAN, with Löwdin's projections of the states", "program": "our DFT code", "known_error": "In our tests on 61 crystals, our DFT code and VASP agreed within 0.05 eV on a centre and 1 point on a share nine times in ten, but another choice of orbitals often changes a share by 10 to 60% of itself, and typically moves a centre by 0.1 eV, or by 0.3 for an early metal's d and 0.7 for a metal's p."}, "notes": ["Our DFT code projects the states on free atoms' orbitals, made orthogonal by Löwdin's method, and our own script averages over energy, so counts and shares are approximate.", "A shell's centre is the mean energy of the middle 80% of its filled states, over all its element's atoms, and its marks are the means around their 10% and 90% points. Its count includes its share of the bonds, so a formally empty shell has one too.", "Energies are from the Fermi level, and states are counted down to −12 eV, or −17 for Ga 4s and Ga 4p. A shell may have gaps between its marks, so its centre is a mean and needn't be a level. Weight in a distant band can pull a mark far out, and the centre too.", "Densities of states are of both spins, and are converged to about 5%, except beside narrow peaks and in dips. Those at the Fermi level are averaged over about 0.1 eV, so beside a steep edge they take in its tail.", "The rest of the states lies in shells that aren't named, such as most elements' outer s, or in no orbital, as between the atoms. Most metals' empty p shells aren't projected on, so their neighbours' counts and shares take in part of that weight."], "values": {"filled_shells": {"Pd 4d": {"electrons_per_atom": 9.3, "centre_eV": -2.71, "lower_mark_eV": -4.7, "upper_mark_eV": -0.7}, "Cu 3d": {"electrons_per_atom": 9.7, "centre_eV": -2.18, "lower_mark_eV": -3.7, "upper_mark_eV": -1.0}, "Ga 4s": {"electrons_per_atom": 1.2, "centre_eV": -6.92, "lower_mark_eV": -8.4, "upper_mark_eV": -1.2}, "Ga 4p": {"electrons_per_atom": 2.0, "centre_eV": -3.88, "lower_mark_eV": -5.6, "upper_mark_eV": -1.2}}, "states_at_the_fermi_level_per_eV_per_atom": 0.95, "mean_states_per_eV_per_atom_in_ranges_from_the_fermi_level": {"−1.5 to 0 eV": 1.54, "−0.3 to 0 eV": 1.11, "0 to 0.3 eV": 0.7, "0 to 1.5 eV": 0.34}, "shares_at_the_fermi_level_percent": {"Pd 4d": 83, "Cu 3d": 3, "Ga 4s": 2, "Ga 4p": 2, "the rest": 9}, "states_at_the_fermi_level_per_eV_per_atom_of_its_element": {"Pd 4d": 1.06, "Cu 3d": 0.24, "Ga 4s": 0.18, "Ga 4p": 0.18}}, "structure": {"cell": {"a": 5.46, "c": 3.863}, "sites": [["Pd", "2e", 0, 0.5, 0.5], ["Pd", "4j", 0.2505, 0.2505, 0], ["Cu", "1b", 0, 0, 0.5], ["Ga", "1d", 0.5, 0.5, 0.5]], "relaxed_in": "r²SCAN", "starting_structure": "a calculated one from the Alexandria database"}, "ground_state": {"method": "r²SCAN", "program": "our DFT code", "energy_above_hull_meV_per_atom": 49, "magnetic_order": "none"}, "notes_on_the_results": {"notes": ["Within 1.5 eV of the Fermi level the density of states, per eV and atom and averaged over about 0.1 eV, is highest (2.27) at −1.30 eV. Within 1.5 eV of the Fermi level it is lowest (0.16) at +1.10 eV."]}, "run_times": {"this_property": ["Our DFT code, r²SCAN single point with density of states (8 atoms, 441 k-points, 2,448-point k-mesh for the density of states): 57 s on 4 vCPUs (AMD EPYC)."]}}